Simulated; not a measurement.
{"formula": "Cd2SnGeP4", "space_group": "I-4", "property": "phonon spectrum", "method": {"name": "harmonic phonons by finite displacements in r²SCAN", "program": "The DFT code for the forces and phonopy 4.13 for the interpolation, with our own scripts for the force constants and sums", "known_error": "In our tests of r²SCAN on insulators without moments, the highest optical frequency at Γ, without any longitudinal shift, was typically 1.3% from the measured one (91 crystals) and the entropy at 298 K 1.2% (62), with nine in ten within about 6 and 4%, but one soft polar mode was 30% too low."}, "notes": ["The force constants are from frozen waves at 4 distinct wavevectors, on a superlattice that is at least 11 Å across.", "The LO–TO splitting is from Born charges and ε∞ found by perturbation theory with r²SCAN.", "The optical frequencies at Γ are without the shift of the longitudinal modes.", "The sums over the modes are given whether or not the crystal survives to each temperature, and leave out anharmonicity and thermal expansion.", "An instability between the calculated wavevectors could be missed, as could a weak one to a uniform strain.", "The Debye temperature is that of a Debye spectrum with the same mean frequency, and can lie far from the usual one, which rests on the sound waves.", "The dispersion's lines are in the reciprocal axes of the conventional cell, and run from Γ up to the wave that doubles the primitive cell. A point with * is interpolated, which is least sure for the lowest branches, and can make a real mode imaginary. At ζ = 0 the longitudinal modes have their shift for that direction.", "Wavevectors q are in the reciprocal axes of the conventional cell.", "The values leave out spin–orbit coupling."], "structure": {"cell": {"a": 5.845, "c": 11.227}, "sites": [["Cd", "2a", 0, 0, 0], ["Cd", "2c", 0, 0.5, 0.25], ["Sn", "2b", 0, 0, 0.5], ["Ge", "2d", 0, 0.5, 0.75], ["P", "8g", 0.2293, 0.2649, 0.6309]], "relaxed_in": "r²SCAN", "starting_structure": "a calculated one from the Open Quantum Materials Database"}, "values": {"has_imaginary_modes": false, "highest_frequency_cm-1": 377, "optical_frequencies_at_gamma_cm-1": [62, 62, 79, 83, 105, 105, 163, 163, 197, 278, 278, 279, 288, 302, 320, 320, 338, 349, 356, 356, 366], "highest_longitudinal_frequency_at_gamma_cm-1": 377, "frequencies_at_zone_boundary_cm-1": {"q = (1/2, 1/2, 0)": [51, 52, 56, 58, 62, 69, 94, 95, 135, 152, 179, 182, 273, 277, 279, 284, 312, 328, 330, 342, 350, 354, 357, 364], "q = (0, 0, 1)": [54, 54, 62, 62, 65, 70, 83, 83, 122, 147, 181, 181, 274, 274, 285, 296, 325, 326, 326, 331, 354, 357, 357, 367], "q = (1/2, 0, 1/2)": [57, 59, 65, 72, 74, 87, 98, 99, 122, 144, 164, 172, 261, 272, 285, 292, 308, 326, 335, 342, 347, 356, 366, 369]}, "dispersion_cm-1": {"(ζ, 0, 0)": {"ζ = 0": [0, 0, 0, 62, 62, 79, 83, 105, 106, 163, 165, 197, 278, 279, 283, 288, 302, 320, 333, 338, 349, 356, 366, 369], "ζ = 1/4*": [37, 41, 62, 64, 66, 79, 84, 102, 105, 160, 161, 189, 269, 277, 285, 289, 304, 321, 333, 342, 348, 357, 367, 369], "ζ = 1/2*": [55, 62, 64, 67, 82, 87, 94, 98, 118, 150, 160, 175, 261, 271, 285, 292, 309, 324, 336, 342, 347, 357, 367, 368], "ζ = 3/4*": [57, 61, 63, 67, 73, 77, 85, 90, 125, 150, 169, 176, 265, 272, 287, 294, 317, 326, 332, 338, 351, 356, 362, 367], "ζ = 1": [54, 54, 62, 62, 65, 70, 83, 83, 122, 147, 181, 181, 274, 274, 285, 296, 325, 326, 326, 331, 354, 357, 357, 367]}, "(ζ, ζ, 0)": {"ζ = 0": [0, 0, 0, 62, 62, 79, 83, 105, 106, 163, 165, 197, 278, 279, 283, 288, 302, 320, 333, 338, 349, 356, 366, 369], "ζ = 1/8*": [26, 30, 46, 62, 66, 79, 83, 102, 107, 160, 164, 193, 273, 278, 285, 289, 303, 320, 333, 341, 348, 357, 364, 371], "ζ = 1/4*": [45, 54, 58, 64, 77, 82, 87, 93, 108, 154, 168, 186, 269, 275, 284, 290, 305, 321, 335, 343, 345, 358, 363, 370], "ζ = 3/8*": [54, 56, 57, 62, 70, 74, 86, 99, 123, 153, 175, 183, 270, 275, 281, 288, 309, 323, 336, 341, 345, 357, 360, 366], "ζ = 1/2": [51, 52, 56, 58, 62, 69, 94, 95, 135, 152, 179, 182, 273, 277, 279, 284, 312, 328, 330, 342, 350, 354, 357, 364]}, "(0, 0, ζ)": {"ζ = 0": [0, 0, 0, 62, 62, 79, 83, 105, 105, 163, 163, 198, 278, 278, 288, 299, 302, 320, 320, 338, 349, 356, 356, 377], "ζ = 1/4*": [17, 17, 34, 62, 62, 77, 83, 101, 101, 166, 166, 193, 277, 277, 287, 298, 305, 321, 321, 340, 348, 356, 356, 376], "ζ = 1/2*": [34, 34, 62, 62, 62, 73, 85, 94, 94, 173, 173, 180, 276, 276, 286, 297, 311, 324, 324, 341, 348, 356, 356, 373], "ζ = 3/4*": [48, 48, 62, 62, 67, 70, 86, 86, 104, 161, 179, 179, 274, 274, 285, 296, 319, 326, 326, 337, 351, 357, 357, 369], "ζ = 1": [54, 54, 62, 62, 65, 70, 83, 83, 122, 147, 181, 181, 274, 274, 285, 296, 325, 326, 326, 331, 354, 357, 357, 367]}}, "density_of_states": {"bin_width_cm-1": 20, "percent_of_modes": [0, 1, 8, 14, 10, 2, 2, 3, 8, 1, 0, 0, 0, 8, 8, 4, 9, 13, 8]}, "mean_frequency_cm-1": 210, "mean_frequency_by_element_cm-1": {"Cd": 99, "Sn": 136, "Ge": 190, "P": 290}, "debye_temperature_of_the_mean_frequency_K": 403, "widest_gap_cm-1": 63, "branch_groups": [{"branches": 12, "range_cm-1": [0, 198], "kinetic_energy_percent": {"Cd": 46, "Sn": 21, "Ge": 19, "P": 14}}, {"branches": 12, "range_cm-1": [261, 377], "kinetic_energy_percent": {"P": 86}}], "zero_point_energy_meV_per_atom": 39.1, "vibrational_free_energy_meV_per_atom": {"50 K": 38, "100 K": 34, "200 K": 16, "298 K": -11, "600 K": -138, "1000 K": -364}, "vibrational_entropy_J_per_K_mol_atoms": {"50 K": 4.3, "100 K": 11.2, "200 K": 22.8, "298 K": 31.3, "600 K": 47.8, "1000 K": 60.3}, "isochoric_heat_capacity_J_per_K_mol_atoms": {"50 K": 7.1, "100 K": 13.1, "200 K": 20.0, "298 K": 22.4, "600 K": 24.3, "1000 K": 24.7}, "isochoric_specific_heat_at_298_K_J_per_g_K": 0.332, "mean_on_site_force_constant_N_per_m": {"Cd": 93, "Sn": 185, "Ge": 200, "P": 166}, "rms_displacement_along_one_axis_at_298_K_Å": {"Cd": 0.115, "Sn": 0.092, "Ge": 0.088, "P": 0.094}, "rms_displacement_along_one_axis_at_0_K_Å": {"Cd": 0.045, "Sn": 0.038, "Ge": 0.041, "P": 0.049}, "rms_displacement_by_axis_at_298_K_Å": {"Cd": {"c": 0.118, "perpendicular to c": 0.114}, "Sn": {"c": 0.09, "perpendicular to c": 0.093}, "Ge": {"c": 0.086, "perpendicular to c": 0.089}, "P": {"c": 0.096, "perpendicular to c": 0.093}}}, "ground_state": {"method": "r²SCAN", "program": "dft", "energy_above_hull_meV_per_atom": 4, "magnetic_order": "none"}, "notes_on_the_results": {"notes": ["The zone's boundary is listed only where a wave doubles the cell. The softest mode there has 69% of its kinetic energy on Cd, 15% on Sn and 15% on P. Cd moves furthest.", "The remaining notes are on the crystal's structure and ground state.", "At its size, the gap in r²SCAN is typically 20 to 40% too narrow, by our tests, and can be under half the real one."]}, "run_times": {"this_property": ["r²SCAN single point, 15 runs (8 atoms, 128 k-points): 18 to 41 s each on 4 vCPUs, summing to 6.8 min.", "r²SCAN single point, 44 runs (16 atoms, 64 k-points): 11 to 23 s each on 16 vCPUs (AMD EPYC), summing to 10 min.", "r²SCAN DFPT permittivity and Born charges with their ground state (8 atoms, 128 k-points, further k-points of its own for the field's response): 2.2 min on 16 vCPUs (AMD EPYC).", "phonopy, phonon spectrum and thermal properties from given force constants (8 atoms): 2 s on 4 vCPUs (Intel Xeon).", "phonopy, phonon density of states from given force constants (8 atoms): 2 s on 4 vCPUs (Intel Xeon).", "phonopy, phonon dispersion from given force constants (8 atoms): 1 s on 4 vCPUs (Intel Xeon).", "Together these used 3.8 vCPU-hours."]}}